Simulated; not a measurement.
{"formula": "Cs2MnAlTe4", "space_group": "Fddd", "property": "magnetic ordering temperature, exchange couplings and magnons", "method": {"name": "r²SCAN+rVV10 fit to collinear orders' energies, with a classical Monte Carlo", "program": "The DFT code and UppASD 6.0.2", "known_error": "On insulators in our tests, it came within a quarter of the measured ordering temperature for 8 of 17, and was mostly too high."}, "notes": ["These values belong to the calculated collinear order, which may well not be the real one, and another order would have others.", "The couplings are from the energies of collinear orders, with the relaxed crystal held. 11 runs were made, in cells of up to 32 atoms. The k-meshes have 20 to 48 points.", "The model leaves out anisotropy, which can hold a collinear order against a small gain.", "The Curie–Weiss temperature is much rougher than an ordering temperature, and can have the wrong sign where couplings compete.", "A coupling's neighbours are the number of such pairs that an atom of its first site has, on average.", "With the same couplings, quantum spins S would have mean-field and Curie–Weiss temperatures (S + 1)/S times as large as these classical ones.", "For Cr, Mn, Fe and Ni, r²SCAN's couplings are about 1.2 to 2.2 times too strong (judging by Alaei et al., arXiv:2504.15764). Classical spins order too low, which partly hides that in the temperature.", "The values leave out spin–orbit coupling.", "The remaining notes are on the crystal's structure and ground state.", "r²SCAN+rVV10 can choose the wrong magnetic order, or give one to a crystal that really has none."], "caution": "Some of these results are doubtful; see the notes after them.", "values": {"neel_temperature_K": null, "mean_field_temperature_K": null, "curie_weiss_temperature_K": 7.9, "model_keeps_the_order": false, "magnon_bandwidth_meV": null, "mean_spins_with_what_they_induce_μB": {"Mn": 4.0}, "chief_couplings": [{"pair": "Mn–Mn", "distance_Å": 6.73, "neighbours": 2, "spins": "opposed", "J_meV": -10.6}, {"pair": "Mn–Mn", "distance_Å": 7.49, "neighbours": 4, "spins": "half opposed", "J_meV": 3.0}, {"pair": "Mn–Mn", "distance_Å": 7.79, "neighbours": 4, "spins": "25% opposed", "J_meV": 2.1}, {"pair": "Mn–Mn", "distance_Å": 9.13, "neighbours": 4, "spins": "75% opposed", "J_meV": 0.7}]}, "structure": {"origin_choice": 2, "cell": {"a": 6.732, "b": 13.377, "c": 27.324}, "sites": [["Cs", "16g", 0.125, 0.125, 0.443], ["Mn", "8a", 0.125, 0.125, 0.125], ["Al", "8b", 0.125, 0.125, 0.625], ["Te", "32h", 0.1223, 0.2821, 0.9335]], "relaxed_in": "r²SCAN+rVV10", "starting_structure": "a calculated one from the Alexandria database"}, "ground_state": {"method": "r²SCAN+rVV10", "program": "dft", "energy_above_hull_meV_per_atom": 64, "magnetic_order": "antiferromagnetic"}, "notes_on_the_results": {"notes": ["They are fitted to E = −Σ J e·e over pairs of unit vectors, so a positive J favours parallel spins. There are 4 couplings, out to 9.1 Å, which take in those of longer bonds. The fit misses the energies by 0.57 meV per spin, where those energies span 29 meV per spin. So large a misfit could hide weak couplings that matter, so the results are rough.", "All of one atom's couplings add up to: Mn +24.0 meV. In such a sum each counts as positive where it favours this order. In the model, parallel spins lie 11 meV per spin above this order, with the structure held.", "Cooled in UppASD, the model ends in a spiral or canted state, 1.5 meV per spin below this order. That gain is 11.3% of the cooled state's energy. In that state the Mn–Mn pairs at 7.49 Å that are opposed in this order have a mean cosine of +0.15, and the Mn–Mn pairs at 7.49 Å that are parallel in this order have a mean cosine of +0.22.", "In a classical Monte Carlo (UppASD) the cooled state orders at 50 K, against 104 K in mean field. Since that state isn't the collinear order that was calculated, neither of its temperatures is given as a value.", "The remaining notes are on the crystal's structure and ground state.", "The ground state's band edges weren't searched for again with spin–orbit coupling, so its gap with that may be too wide.", "Calculated moments can open a gap as narrow as this crystal's in one that is really a metal, as r²SCAN's do in TaSe₂, though a real gap may also be wider."]}, "run_times": {"this_property": ["r²SCAN+rVV10 single point, 11 runs (spin-polarised): from 9 s (16 atoms, 48 k-points) to 57 s (32 atoms, 20 k-points) on 16 vCPUs, summing to 4.8 min.", "UppASD, classical Heisenberg Monte Carlo temperature scan with the model's ground state (4 spins and 28 couplings per cell, supercells of some thousands of spins): 36 s on 16 vCPUs (Intel Xeon).", "Together these used 87 vCPU-minutes."]}}